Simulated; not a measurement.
{"formula": "Y3MnGa12", "space_group": "P4/mmm", "property": "magnetic moments under pressure", "method": {"name": "r²SCAN, from cells of slightly less and more volume with the shape and atoms relaxed, at 0 K", "program": "dft", "known_error": "In our tests of r²SCAN on three strongly magnetic metals, the net moment's fall with pressure was within 12% of the measured one in two of them, but three times too small in YFe₂, and in 29 crystals whose d ln m/d ln V was 1 or more, another meta-GGA found no magnetic order in half, and typically differed by a factor of two in the rest."}, "notes": ["The remaining notes are on the crystal's structure and ground state.", "r²SCAN can give a metal moments that are too large, or that the real one lacks, and can choose the wrong order."], "structure": {"cell": {"a": 4.191, "c": 16.671}, "sites": [["Y", "1a", 0, 0, 0], ["Y", "2g", 0, 0, 0.2606], ["Mn", "1b", 0, 0, 0.5], ["Ga", "1c", 0.5, 0.5, 0], ["Ga", "1d", 0.5, 0.5, 0.5], ["Ga", "2h", 0.5, 0.5, 0.2489], ["Ga", "4i", 0, 0.5, 0.1297], ["Ga", "4i", 0, 0.5, 0.3914]], "relaxed_in": "r²SCAN", "starting_structure": "a calculated one from the Alexandria database"}, "values": {"log_moment_slope_with_log_volume": 0.55, "hydrostatic_bulk_modulus_GPa": 71.1}, "ground_state": {"method": "r²SCAN", "program": "dft", "energy_above_hull_meV_per_atom": 73, "magnetic_order": "ferromagnetic"}, "notes_on_the_results": {"notes": ["With 2% less and more volume (steps of 0.02 in ln V), and the shape and atoms relaxed, in the same magnetic order, the pressure changes by +1.49 and −1.35 GPa, which is a bulk modulus of 71.1 GPa. Each 1% of volume changes a by 0.29% and c by 0.43%.", "The integral of the spin density's size, which is 0.29 μB per atom, changes by −1.14% when squeezed and by +1.07% when stretched, so d ln m/d ln V is 0.55. The net moment changes by −0.025 and +0.021 μB per formula unit."]}, "run_times": {"this_property": ["r²SCAN relaxation in a fixed cell, 7 runs (16 atoms, 288 k-points, spin-polarised): from 17 s to 57 s (both of those: 3 steps) on 16 vCPUs, summing to 5.0 min."]}}